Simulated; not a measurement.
{"formula": "Na3VF6", "space_group": "P2_1/c", "property": "electric field gradients and quadrupole couplings", "method": {"name": "r²SCAN+U (U = 1 eV on V)", "program": "dft", "known_error": "In our tests on 74 crystals, none a known magnet or with a U, 83 quadrupole couplings lay typically 10% from the measured ones, but small ones can be far off, and in four salts with nearly degenerate d orbitals Fe's Mössbauer splittings were mostly 1.6 to 3 times too large."}, "notes": ["The gradients are for atoms at rest. Vzz is the tensor's principal value of largest size. A coupling is the size of eQVzz/h, for the isotope's tabulated quadrupole moment Q (Stone, IAEA, INDC(NDS)-0833, 2021). A site's number counts its element's sites in the structure's order.", "The gradients are those of the magnetic state, whose order, uneven filling of the orbitals or slight distortion can give a site a gradient or an asymmetry that the structure's symmetry forbids. Where it makes a site's atoms differ, the largest is given. An NQR line leaves out the hyperfine field of that order, which would split it.", "The remaining notes are on the crystal's structure and ground state.", "In our tests on five chlorides and bromides, the gap in r²SCAN with a U was up to 1.5 eV too narrow. We have tested no fluoride, whose gap may be several eV too narrow.", "r²SCAN+U can choose the wrong magnetic order, or give one to a crystal that really has none."], "caution": "Some of these results are doubtful; see the notes after them.", "structure": {"cell": {"a": 5.454, "b": 5.729, "c": 9.534, "beta": 124.1}, "sites": [["Na", "2a", 0, 0, 0], ["Na", "4e", 0.2225, 0.0635, 0.7443], ["V", "2d", 0.5, 0, 0.5], ["F", "4e", 0.1553, 0.18, 0.4443], ["F", "4e", 0.2563, 0.7199, 0.4257], ["F", "4e", 0.3956, 0.0584, 0.2711]], "relaxed_in": "r²SCAN+U (U = 1 eV on V)", "starting_structure": "a calculated one from the Materials Project"}, "values": {"sites": {"Na1": {"Vzz_1e21_V_per_m2": -0.52, "asymmetry": 0.28, "Vzz_axis": "at 16° to its shortest bond (to F)", "isotope": "23Na", "quadrupole_coupling_size_MHz": 1.31, "highest_NQR_line_MHz": 0.661}, "Na2": {"Vzz_1e21_V_per_m2": -0.71, "asymmetry": 0.9, "Vzz_axis": "towards a neighbouring F", "isotope": "23Na", "quadrupole_coupling_size_MHz": 1.8, "highest_NQR_line_MHz": 1.01}, "V": {"Vzz_1e21_V_per_m2": 8.78, "asymmetry": 0.3, "isotope": "51V", "quadrupole_coupling_size_MHz": 11.0, "highest_NQR_line_MHz": 2.34}, "F1": {"Vzz_1e21_V_per_m2": 5.25, "asymmetry": 0.18}, "F2": {"Vzz_1e21_V_per_m2": 5.57, "asymmetry": 0.36}, "F3": {"Vzz_1e21_V_per_m2": 5.44, "asymmetry": 0.35}}}, "ground_state": {"method": "r²SCAN+U", "program": "dft", "energy_above_hull_meV_per_atom": 0, "magnetic_order": "ferromagnetic", "kind_of_order_is_decided_in_this_method": false}, "notes_on_the_results": {"notes": ["Where the asymmetry is near 1, Vzz's sign and axis say little.", "The remaining notes are on the crystal's structure and ground state.", "The magnetic order is undecided, since the lowest states are too close to rank with confidence.", "The electrons with a U may settle in several states, and this is the lowest that a search found in this cell."]}, "run_times": {"this_property": ["r²SCAN+U single point with electric field gradients (20 atoms, 160 k-points, spin-polarised): 31 s on 16 vCPUs (AMD EPYC)."]}}